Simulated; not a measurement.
{"formula": "LaSnSb2", "space_group": "P4/mmm", "property": "Mössbauer parameters", "of": {"nucleus": "119Sn"}, "method": {"name": "r²SCAN+rVV10", "program": "dft", "known_error": "In our tests its isomer shifts missed 27 measured ones by 0.12 mm/s on average, and its splittings were typically a quarter off, and too large for tin(II)."}, "notes": ["The parameters are for atoms at rest. Velocities are for the γ ray of 23.87 keV. The splitting has the sign of eQVzz, for the excited level's tabulated quadrupole moment Q of −132 mb (Stone, IAEA, INDC(NDS)-0833, 2021).", "The isomer shift is against CaSnO₃ or SnO₂, from the density at the nucleus by a straight line that is fitted to the measured shifts of 27 sites. How well it ranks similar crystals hasn't been tested.", "Spin–orbit coupling is left out, which can move the gradients at and beside Sn and Sb. In our tests it moved some heavy elements' by next to nothing, and Bi's in Bi₂Se₃ by over half."], "values": {"sites": {"Sn": {"isomer_shift_mm_per_s": 2.71, "quadrupole_splitting_mm_per_s": -0.94, "Vzz_1e21_V_per_m2": 11.4, "asymmetry": 0, "Vzz_axis": "along c"}}}, "structure": {"cell": {"a": 5.028, "c": 4.406}, "sites": [["La", "1a", 0, 0, 0], ["Sn", "1c", 0.5, 0.5, 0], ["Sb", "2e", 0, 0.5, 0.5]], "relaxed_in": "r²SCAN+rVV10", "starting_structure": "a calculated one from the Alexandria database"}, "ground_state": {"method": "r²SCAN+rVV10", "program": "dft", "energy_above_hull_meV_per_atom": 107, "magnetic_order": "none"}, "notes_on_the_results": {"notes": ["By Löwdin's projections, Sn's valence shell holds 1.65 s and 2.41 p electrons, of which the p orbital along the axis of Vzz holds 0.73 electrons, and the two across it 0.84 each on average. These counts move charge from anions to cations, so they compare only between sites with like neighbours, and to about 0.03 electron. In our tests an imbalance of under 0.2 electron followed the gradient poorly. In a few test crystals an s electron was worth about +3.6 mm/s of shift, and a p electron −0.4."]}, "run_times": {"this_property": ["r²SCAN+rVV10 single point with electric field gradients, 2 runs (4 atoms): 18 s (3,328 k-points) and 28 s (8,712 k-points) on 16 vCPUs (Intel Xeon).", "r²SCAN+rVV10 single point (4 atoms, 1,936 k-points): 33 s on 4 vCPUs (Intel Xeon).", "Together these used 14 vCPU-minutes."]}}